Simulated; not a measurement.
{"formula": "CoIrGaAl", "space_group": "F-43m", "property": "magnetocrystalline anisotropy and orbital moments", "method": {"name": "r²SCAN with spin–orbit coupling, in the projected form, by second variation, summed by tetrahedra", "program": "dft", "known_error": "On 20 ferromagnetic metals in our tests, given their measured structures and orders, it had the measured easy direction for 16 and the anisotropy constant within a factor of two for 10, but another order can reverse its sign. r²SCAN has no unique form for spins that can tilt. On 60 random magnets with small cells, in the DFT code but with smearing, older PAW data and coarser k-meshes, the spin–orbit part in its multicollinear form, which we trust less, differed from the projected form's by a median of 21%, and had the other sign for 6. In the projected form, second variation came within 10% of self-consistent runs for 56 of the 58 of those that had both."}, "notes": ["With so heavy an element, second variation can be a third off a self-consistent result.", "The anisotropy is for 0 K, and includes the dipolar energy. We haven't tested the orbital moments against measurements.", "The remaining notes are on the crystal's structure and ground state.", "r²SCAN puts the magnetic metals Cr, Fe and Co too low in energy beside many of their compounds, so one that has been made can seem unstable, most of all where that element is among its competing phases.", "r²SCAN can give a metal moments that are too large, or that the real one lacks, and can choose the wrong order."], "structure": {"cell": {"a": 5.897}, "sites": [["Co", "4a", 0, 0, 0], ["Ir", "4b", 0.5, 0.5, 0.5], ["Ga", "4c", 0.25, 0.25, 0.25], ["Al", "4d", 0.75, 0.75, 0.75]], "relaxed_in": "r²SCAN", "starting_structure": "a calculated one from the Alexandria database"}, "values": {"anisotropy_constant_MJ_per_m3": -9.1, "anisotropy_energy_meV_per_magnetic_atom": -2.9, "easy_plane_at_right_angles_to": "c", "direction_is_clear_of_the_k_point_error": true, "orbital_moments_μB": {"spins along c": {"Co": 0.002, "Ir": 0.008}, "spins along a": {"Co": 0.038, "Ir": 0.011}}}, "ground_state": {"method": "r²SCAN", "program": "dft", "energy_above_hull_meV_per_atom": 37, "magnetic_order": "antiferromagnetic"}, "notes_on_the_results": {"notes": ["In the calculated order, spins are opposed in 2/3 of the Co–Co pairs at 4.17 Å and in none at 5.90 Å. The real crystal's pattern can be another.", "Spin–orbit coupling is added to the collinear state by second variation. In r²SCAN the spin moments within atomic spheres are Co ±1.12 μB.", "The spins lie in the plane at right angles to c. Along c they cost 2.91 meV per magnetic atom more, so K = −9.10 MJ/m³, to within about 0.41 from the k-points and how they are summed. The order has less symmetry than the crystal, and this is for the domain whose spins are reversed by the shortest step along [011] and kept by that along [110].", "In meV per magnetic atom, the energy along a less that along c is made of −2.88 from spin–orbit coupling in second variation with smearing, −0.04 from removing the smearing and +0.00 from the dipolar fields between the atoms (without a sample's shape). Half the change in each element's spin–orbit energy is Co −0.17, Ir −2.66, Ga +0.00, Al −0.01. That splits what two elements cause together equally between them, and would add up to the first part if second order were exact.", "Orbital moments are means over a site's atoms, projected on orthogonalised (Löwdin) atomic orbitals, in second variation, and positive where parallel to the atom's spin.", "The dipolar part is summed over the spin density of the run without spin–orbit coupling. It leaves out each atom's field on itself, taking an atom to be all the points that lie nearest to it.", "In its projected form, r²SCAN sees the spin density only along the direction that is being tested, so a tilt of the spins away from that direction has no exchange field.", "The finest k-mesh has 4,536 points. The directions' energies are summed on it by tetrahedra, which have no smearing but converge more slowly with the k-mesh. The density, the spin and orbital moments and the elements' shares have a Gaussian smearing of 0.1 eV. The PAW data and the cutoff, of 627 eV, are the defaults of the DFT code."]}, "run_times": {"this_property": ["r²SCAN single point (8 atoms, 567 k-points, spin-polarised): 27 s on 4 vCPUs (Intel Xeon).", "NumPy and SciPy, dipolar sum over the spin density: 3 s on 4 vCPUs (Intel Xeon).", "r²SCAN single point with force-theorem magnetic anisotropy, continued from the converged state (8 atoms, 567 k-points, 4,536-point k-mesh for the non-self-consistent bands, spin-polarised): 9.3 min on 4 vCPUs (Intel Xeon).", "Together these used 39 vCPU-minutes."]}}